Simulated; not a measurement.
{"property": "core-level binding energies and their shifts (XPS)", "surface": "hydroxylated rutile SnO₂(110), with 4.7 terminal OH and 4.7 bridging OH per nm²", "species": "What this step leaves on the surface.", "step": "First ligand exchange, on hydroxylated rutile SnO₂(110), with 4.7 terminal OH and 4.7 bridging OH per nm²: SiMe₃(NMe₂) binds at O–H and loses NMe₂ as HNMe₂", "equation": "O–H* + SiMe₃(NMe₂) → O–SiMe₃* + HNMe₂", "notation": "A star marks what is bound to the surface. Me is methyl and NMe₂ is dimethylamido.", "molecules": ["SiMe₃(NMe₂), (dimethylamino)trimethylsilane (DMATMS)", "HNMe₂, dimethylamine"], "structure_from": "r²SCAN+rVV10 in our DFT code relaxed it, after a search with a learned potential. In that functional the step's energy is -0.80 eV, where a negative one is downhill. That doesn't show that the step occurs, and the product may have lower forms.", "series": ["Core levels after a step on several surfaces: SiMe₃(NMe₂) binds at X–H and loses NMe₂ as HNMe₂, changing the surface"], "slab": "The slab was cut from the bulk crystal, with 4 trilayers, of which the lowest 2 are held. Water was split on it, at places that were sought with the learned potential PET-MAD and ranked in r²SCAN+rVV10. Its back has the same ending, which is held too. Here its cell has 108 O, 48 Sn, 32 H, Si and 3 C in all, on 1.29 nm², which makes 0.78 of the added species per nm². Binding on this face changes with the number of layers. On the bare slab, split water is bound about 0.1 eV (6%) more weakly than with five or six.", "definition": "A binding energy is the energy that takes one electron out of that atom's core shell, with the other electrons relaxed and the nuclei held, as in the main line of an X-ray photoelectron spectrum (XPS). It counts from the clean face's vacuum level, with the substrate's own lines held where they are on the clean face, as spectra are aligned in practice. A measured spectrum counts from the sample's Fermi level, and so lies several eV lower, so it's the distances between the lines here, the substrate's included, that compare with one. A shift is this line less the other, so that a positive one is a higher binding energy. Its initial-state part is the change in the depth of the shell's Kohn–Sham level without a hole, and its final-state part is the rest, which is negative where the hole is better screened. Satellites, multiplets and vibrations are left out.", "method": "Plane-wave PAW DFT in VASP 6.6.1, in r²SCAN, HSE06 and PBEsol, all on that one structure, with a cutoff of 450 eV, real-space projectors, Gaussian smearing of 0.05 eV, the Γ point, and the Coulomb kernel cut off across the vacuum. The PAW files are O, Sn_d, H, Si_GW and C. Each energy is the difference of two self-consistent total energies, with and without the hole (ΔSCF). The hole is spherical and has no spin, and the rest of the core is frozen. The runs have no spin. The electron leaves the slab. Our own classical correction turns the thin slab, with a hole in every cell, into a thick solid with one hole. It treats the hole as a charge in a layered dielectric (after Komsa and Pasquarello, Phys. Rev. Lett. 110, 095505, 2013), whose permittivity is the slab's own answer to a field in r²SCAN. With a hole the bands' fillings are held, with few or no empty bands, so VASP's warnings of too few bands and of their order are expected. The energy is minimised until a step gains under 3 meV, or for at most 16 steps (twice, if those still gain over 30), in PBEsol from the ground state's orbitals, and then in each other functional from the last one's. That aims at the state which grows out of the ground state, though where the hole pulls an empty level down, electrons can drift into it. Charges are Bader's, from critic2, and count the hole's own. They're only a rough guide to a shift, since a hole makes its atom's basin swell, and the border between two atoms of one element moves easily. So a species' gain of Bader electrons overstates what the hole draws from the slab, most of all where its atom is bonded to the surface. A bond here is a distance within about 0.4 Å of the sum of two covalent radii. For H that is 0.3 Å, so a line's fragment may be named without an H that bridges to the surface.", "scale": "The calculation gives only differences, so each functional is made to match one measured line of each element, which no shift depends on: Si 2p3/2 at 107.1 eV in SiH4 gas (our estimate from the 107.3 eV that Ozaki et al., 2016 give for Si 2p, which we take for the doublet's centre); C 1s at 290.84 eV in CH4 gas (as given by Wang and Chong, 2025); O 1s at 539.9 eV in H2O gas (as given by Ozaki et al., 2016); Sn 3d5/2 at 484.9 eV from the Fermi level in white tin (as given by the X-Ray Data Booklet), with HSE06 made to match r²SCAN on SnMe4 gas instead. ", "known_errors": "Our lab check was on OH, water and small molecules on oxides, half of them on TiO₂. r²SCAN missed 14 measured shifts between two lines of one element in one sample by 0.30 eV on average, or 11% of their mean size (HSE06 by 0.31 eV and PBEsol by 0.29 eV), and by 1.1 at most, and had the right sign in 14 of the 14 of 0.2 eV or more. It missed 4 distances between lines of unlike elements by 0.34 eV on average, or 0.16% (HSE06 by 0.26 eV and PBEsol by 0.53 eV), and by 0.5 at most. That met our own marks. It had no case like this one, with such a species on this sort of substrate, so these values' errors may be larger. The scale of Sn is set in a metallic crystal, and carries over to other materials less well. On such scales r²SCAN's binding energies of gases were off from measurements by -0.1 to +0.1 eV for Sn, -1.2 to -0.3 eV for Ti, -1.1 to -0.3 eV for Cr, +0.3 to +0.4 eV for Fe and +0.2 to +0.9 eV for Co (at most 0.3%), and no other element was tested. A distance between such a line and another element's has that error too, and shifts between like compounds should be surer. On the molecules by which we chose the PAW files, r²SCAN's shifts differed on average from those of all-electron PySCF, whose whole core relaxes, by 0.18 eV for Si (7%; 6 molecules; 0.11 eV in the final-state part alone), 0.05 eV for C (1%; 10 molecules; 0.03 eV in the final-state part alone), 0.03 eV for O (2%; 8 molecules; 0.05 eV in the final-state part alone) and 0.03 eV for Sn (1%; 5 molecules; 0.17 eV in the final-state part alone). In tests on a few insulators and semiconductors, a line moved by 0.03 eV on average and 0.16 at most with the holes twice as far apart, at the same coverage (21 holes, in PBEsol); by 0.03 eV on average and 0.10 at most with a thicker slab (9 holes, in PBEsol); by 0.01 eV on average and 0.08 at most with a finer k-mesh (15 holes, in PBEsol); by 0.03 eV on average and 0.13 at most with a cutoff of 600 eV and exact projectors (9 holes, in r²SCAN). Between our thin slabs of one compound, the distance of the substrate's own lines from each other varies by up to about 0.4 eV (0.7 in SrTiO₃). No shift of a surface species from a free molecule was checked against measurements, and such a one also has the error of the face's vacuum level. The lines are for this coverage, and include the field of the species in the other cells. In three PBEsol tests outside metals, a quarter of the coverage moved a line by 0.14 to 0.37 eV, or 14 to 27% of the species' change to the vacuum level. A line also depends on its structure: bonds 0.02 Å shorter moved one molecule's Hf 4f by 0.22 eV.", "substrate": {"about": "Its own lines are of a hole on one atom near the clean slab's middle, which is only 7 Å under its outermost atoms, moved by their initial-state shifts to the mean of that element's atoms there.", "binding_energy_eV": {"Sn 3d5/2": {"r²SCAN": 492.1, "HSE06": 492.29, "PBEsol": 491.76}, "O 1s": {"r²SCAN": 536.0, "HSE06": 536.03, "PBEsol": 535.94}}, "electronic_permittivity_in_the_slab's_middle_in_r²SCAN": 3.9, "change_of_the_vacuum_level_from_the_clean_face's_in_r²SCAN_eV": -0.11}, "lines": [{"line": "Si 2p3/2", "atom": "Si1", "which_is": "Si in C3H9Si, bonded to 3 C, and to O of the surface", "atoms_like_it_with_itself": 1, "bond_lengths_ang": {"C": [1.86, 1.87, 1.88], "surface O": [1.66]}, "height_over_the_clean_face's_outermost_heavy_atom_ang": 1.6, "binding_energy_eV": {"r²SCAN": 105.49, "HSE06": 105.53, "PBEsol": 105.38}, "shifts": [{"from": "free SiMe3(NMe2)'s Si bonded to N and 3 C", "eV": {"r²SCAN": -0.37, "HSE06": -0.34, "PBEsol": -0.48}, "initial-state_part_in_r²SCAN_eV": 0.48, "final-state_part_in_r²SCAN_eV": -0.85}], "in_r²SCAN": {"bader_charge_without_and_with_the_hole_e": [2.9, 2.27], "species'_gain_of_bader_electrons_with_the_hole": 0.23, "correction_for_the_hole's_images_already_included_eV": 3.4}}, {"line": "C 1s", "atom": "C2", "which_is": "C in C3H9Si, bonded to 3 H and Si", "atoms_like_it_with_itself": 3, "bond_lengths_ang": {"H": [1.09, 1.09, 1.09], "Si": [1.87]}, "height_over_the_clean_face's_outermost_heavy_atom_ang": 2.4, "binding_energy_eV": {"r²SCAN": 288.92, "HSE06": 288.97, "PBEsol": 288.89}, "shifts": [{"from": "free SiMe3(NMe2)'s C bonded to 3 H and Si", "eV": {"r²SCAN": -0.75, "HSE06": -0.72, "PBEsol": -0.85}, "initial-state_part_in_r²SCAN_eV": 0.09, "final-state_part_in_r²SCAN_eV": -0.84}], "in_r²SCAN": {"bader_charge_without_and_with_the_hole_e": [-0.73, -1.39], "species'_gain_of_bader_electrons_with_the_hole": 0.08, "range_of_the_like_atoms'_initial-state_shifts_from_this_one_eV": [-0.18, 0.2], "correction_for_the_hole's_images_already_included_eV": 3.52}}, {"line": "O 1s", "atom": "O3", "which_is": "surface O bonded to Sn, and to Si of the species", "atoms_like_it_with_itself": 1, "bond_lengths_ang": {"Sn": [2.01], "species Si": [1.66]}, "hydrogen_bonds": ["accepted from O, 1.77 Å from the H"], "height_over_the_clean_face's_outermost_heavy_atom_ang": 0.0, "binding_energy_eV": {"r²SCAN": 535.73, "HSE06": 535.7, "PBEsol": 535.71}, "shifts": [{"from": "the substrate's own line", "eV": {"r²SCAN": -0.27, "HSE06": -0.33, "PBEsol": -0.23}, "initial-state_part_in_r²SCAN_eV": -0.91, "final-state_part_in_r²SCAN_eV": 0.64}], "in_r²SCAN": {"bader_charge_without_and_with_the_hole_e": [-1.48, -0.87], "correction_for_the_hole's_images_already_included_eV": 3.18}}], "agreement_of_the_functionals": {"shifts_whose_sign_they_agree_on": 3, "shifts_whose_sign_they_disagree_on": 0, "their_mean_span": "0.12 eV, or 26% of the shifts' mean size"}, "clean_face's_top_atoms'_binding_energies_in_r²SCAN_eV": ["O bonded to H and Sn, 0.0 Å deep: 536.67", "O bonded to H and 2 Sn, 0.7 Å deep: 537.29", "O bonded to 3 Sn, 1.8 Å deep: 536.32", "O bonded to 3 Sn, 2.2 Å deep: 536.01", "O bonded to 3 Sn, 3.3 Å deep: 536.24"], "structure": {"about": "In Å, with z along the outward normal. The atoms with lines are numbered, and the rest of the species and the slab's nearest atoms follow.", "cell_ang": [[11.709, 0.0, 0.0], [4.018, 10.997, 0.0], [0.0, 0.0, 28.0]], "atoms": ["Si1 0.00 0.00 0.00", "C2 -1.49 0.75 0.84", "O3 0.00 0.58 -1.55", "C 1.55 0.62 0.86", "H 1.60 1.71 0.93", "H 1.57 0.23 1.88", "H 2.46 0.26 0.38", "H -1.52 0.48 1.90", "H -2.41 0.39 0.38", "H -1.47 1.84 0.78", "C 0.01 -1.85 0.11", "H -0.05 -2.15 1.16", "H 0.93 -2.27 -0.30", "H -0.84 -2.30 -0.42", "H -1.06 1.97 -1.81", "Sn 0.23 0.09 -3.49", "H 2.21 1.79 -1.08", "O 2.28 -2.81 -2.25", "O -2.80 -1.30 -1.59", "H -3.69 0.09 -1.84", "H -3.42 -1.97 -1.24", "O -1.59 2.71 -2.23", "H 2.81 -3.56 -1.84", "O 0.79 2.07 -3.77", "O 2.65 2.48 -1.59", "O -1.82 0.24 -3.72", "O 2.31 -0.08 -3.35", "O -0.32 -1.91 -3.35", "O -0.36 -4.64 -2.24", "O -4.21 0.86 -2.24", "H 1.58 3.79 -1.83", "Sn -2.40 -1.73 -3.52", "H 0.17 -5.39 -1.83", "Sn 0.85 -3.58 -3.60"]}, "run_times": ["the ground state of a slab in VASP, in PBEsol and then r²SCAN and then HSE06, with its answer to a field (192 atoms): 7,872 s on 16 vCPUs (AMD EPYC).", "a core hole of a slab in VASP, in PBEsol and then r²SCAN and then HSE06, 3 runs (192 atoms): 3,262 to 4,847 s each on 16 vCPUs (AMD EPYC)."]}